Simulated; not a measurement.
{"formula": "SrMg2N2", "space_group": "P-3m1", "property": "point defect", "of": {"defect": "C on N's site"}, "method": {"name": "HSE06 supercell at one k-point, with the atoms held where r²SCAN left them after a search in PBEsol, and corrected for its size", "program": "VASP 6.6.1, with our DFT code for the band gap and the permittivities, and pydefect 0.10.1 for the correction", "known_error": "Only two deep acceptors' levels were checked, which were 0.06 and 0.13 eV deeper than measured."}, "notes": ["Charges from +3 to −1 were calculated, in a supercell of 60 atoms whose images lie 9.6 Å apart. There, at one mean-value k-point, away from Γ, VASP relaxed 15 defect structures with PBEsol, and then, with r²SCAN, the best at each charge that the defect held. A relaxation stops, often at its first step in the second functional, once it is predicted to gain under 4 meV more in the first or 8 meV in the second, and that gain is counted. One that runs out of steps may have up to 50 meV left. The size correction (after Kumagai and Oba) uses a static permittivity of 14.4 to 19.1 by axis.", "Each charge's spin was chosen in PBEsol, at a k-point that splits degenerate levels, so a higher one may be the true one. Only the nearest neighbours are listed, so longer bonds may be left out.", "The remaining notes are on the crystal's structure and ground state.", "The gap in r²SCAN is typically 20 to 30% too narrow, by our tests."], "caution": "Some of these results are doubtful; see the notes after them.", "values": {"host_band_gap_eV": 2.91, "stable_charges": [2, 1, 0, -1], "transition_levels": [{"charges": "+2/+1", "above_valence_band_eV": 0.62, "below_conduction_band_eV": 2.29}, {"charges": "+1/0", "above_valence_band_eV": 0.65, "below_conduction_band_eV": 2.26}, {"charges": "0/-1", "above_valence_band_eV": 1.33, "below_conduction_band_eV": 1.58}]}, "structure": {"cell": {"a": 3.612, "c": 6.346}, "sites": [["Sr", "1a", 0, 0, 0], ["Mg", "2d", "1/3", "2/3", 0.3694], ["N", "2d", "1/3", "2/3", 0.7195]], "relaxed_in": "r²SCAN", "starting_structure": "a calculated one from the Materials Project"}, "ground_state": {"method": "r²SCAN", "program": "our DFT code", "energy_above_hull_meV_per_atom": 0, "magnetic_order": "none"}, "notes_on_the_results": {"notes": ["VASP then ran HSE06 on five of the defect's structures and on the perfect cell, with the atoms held. Those are the states that were stable in r²SCAN or might become so, and the hybrid hasn't tested any other charge. The valence-band top is the perfect cell's highest level, moved by r²SCAN's step from its k-point to the true top, and the gap of 2.9 eV is HSE06's by our DFT code.", "As the Fermi level rises through the gap, the defect's charge goes from +2 to +1, then 0, then −1. (+2/+1) lies 0.62 eV above the valence-band top and 2.29 eV below the conduction-band bottom. (+1/0) lies 0.65 eV above the valence-band top and 2.26 eV below the conduction-band bottom. (0/−1) lies 1.33 eV above the valence-band top and 1.58 eV below the conduction-band bottom.", "Counting from the valence-band top, the study from r²SCAN's energies, in the same gap, has (+3/+2) at 0.00 eV; (+2/+1) at 0.17 eV; (+1/0) at 0.80 eV; (0/−1) at 1.47 eV.", "At a charge of −1, it has 4 Mg at 2.20 to 2.28 Å and 3 Sr at 2.67 Å, where N had 4 Mg at 2.16 to 2.22 Å and 3 Sr at 2.74 Å. At a charge of 0, with one unpaired electron and 61% of the atoms' spin on one C, it has 4 Mg at 2.23 to 2.29 Å and 3 Sr at 2.69 to 2.78 Å, where N had 4 Mg at 2.16 to 2.22 Å and 3 Sr at 2.74 Å. At a charge of +1, with two unpaired electrons and 60% of the atoms' spin on one C, it has 4 Mg at 2.26 to 2.34 Å and 3 Sr at 2.76 to 2.83 Å, where N had 4 Mg at 2.16 to 2.22 Å and 3 Sr at 2.74 Å. At a charge of +2, with one unpaired electron and 69% of the atoms' spin on one N and one C, it has 1 N at 1.24 Å, 1 Mg at 2.29 Å and 3 Sr at 2.53 to 2.80 Å, where N had 4 Mg at 2.16 to 2.22 Å and 3 Sr at 2.74 Å (of which 3 Mg are now 2.70 to 2.83 Å away), and lies 0.5 Å off the site, and one N atom has moved 3.0 Å towards the defect's site.", "The charge +1 is stable by only 0.02 eV, which is within this method's error, so it may not be stable at all. HSE06 often makes so wide a gap too narrow, by a few tenths of an eV or, in the widest, by over 2 eV, so levels may lie further from one edge or both than is given, and one just inside the true gap may be missed."]}, "run_times": {"this_property": ["Our DFT code, r²SCAN single point (5 atoms, 196 k-points): 7 s on 4 vCPUs (Intel Xeon).", "Our DFT code, HSE06 single point with band energies (5 atoms, 196 k-points, bands at 3 k-points): 18 s on 16 vCPUs (AMD EPYC).", "Our DFT code, r²SCAN single point with band energies (5 atoms, 288 k-points, bands at 4 k-points): 7 s on 4 vCPUs (Intel Xeon).", "Our DFT code, r²SCAN DFPT Γ-point phonons, permittivity and Born charges with their ground state (5 atoms, 243 k-points, further k-points of its own for the field's response): 26 s on 4 vCPUs (AMD EPYC).", "pydefect, finite-size charge corrections, 21 runs: 2 to 3 s each on 4 vCPUs (AMD EPYC), summing to 56 s.", "Its runs, timed or not, include those on the perfect crystal, and the semilocal search for the defect's structures."]}}